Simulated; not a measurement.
{"formula": "Ba7Ti2Nb4O21", "space_group": "R-3m", "property": "spin–orbit splittings at the band edges", "method": {"name": "r²SCAN with spin–orbit coupling", "program": "dft", "known_error": "In our tests on 11 semiconductors with no atom heavier than tellurium, r²SCAN's split-off energies were typically 5% under the measured ones (in Carrier and Wei, arXiv:cond-mat/0403409), while its gaps are usually too narrow, and its spin splittings have had only one test against measurement (Sakano et al., arXiv:1205.3005)."}, "notes": ["The bands, and so the gap, were made self-consistent with spin–orbit coupling, with no atom moved.", "The crystal has an inversion, which with time reversal keeps every level twofold, so no band's spins are split.", "Coordinates of k are in the reciprocal axes of the conventional cell.", "The remaining notes are on the crystal's structure and ground state.", "In a wide-gap oxide of Ti, V, Nb, Ta, Mo or W, the gap in r²SCAN is typically 0 to 15% below the measured edge of absorption, by our tests."], "structure": {"cell": {"a": 5.775, "c": 49.599}, "sites": [["Ba", "3a", 0, 0, 0], ["Ba", "6c", 0, 0, 0.1497], ["Ba", "6c", 0, 0, 0.236], ["Ba", "6c", 0, 0, 0.3817], ["Ti", "6c", 0, 0, 0.0749], ["Nb", "6c", 0, 0, 0.3079], ["Nb", "6c", 0, 0, 0.4559], ["O", "9e", 0.5, 0, 0], ["O", "18h", 0.1626, 0.8374, 0.0927], ["O", "18h", 0.1636, 0.8364, 0.4729], ["O", "18h", 0.1642, 0.8358, 0.7128]], "relaxed_in": "r²SCAN", "starting_structure": "a calculated one from the Materials Project"}, "values": {"r²SCAN_gap_without_the_coupling_eV": 3.12, "r²SCAN_gap_with_the_coupling_eV": 3.1, "valence_top_at": "zone-boundary point k = (0, 0, 1.5)", "conduction_bottom_at": "Γ", "valence_spin_splitting_meV": 0, "valence_spin_splitting_coefficient_α_eV_Å": 0, "conduction_split_off_energy_eV": 0.075, "conduction_spin_splitting_meV": 0, "conduction_spin_splitting_coefficient_α_eV_Å": 0}, "ground_state": {"method": "r²SCAN", "program": "dft", "energy_above_hull_meV_per_atom": 1, "magnetic_order": "none"}, "notes_on_the_results": {"notes": ["Without the coupling, the conduction edge at Γ has three levels within 78 meV. With it, the second pair of levels there lies 76 meV higher than the first, and the third 132 meV higher. That fits one threefold level which the crystal field has split, with a split-off energy of 75 meV, though the levels' orbitals weren't examined.", "Without the coupling, the valence edge isn't a threefold level that lies clear of the other bands, so it gets no split-off energy."]}, "run_times": {"this_property": ["r²SCAN+SOC single point with band energies (34 atoms, 25 k-points, with a search for the band edges over many further k-points): 23 s on 16 vCPUs (AMD EPYC)."]}}